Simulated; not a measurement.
{"formula": "NbC", "space_group": "Fm-3m", "property": "relaxed structure and ground state", "method": {"name": "r²SCAN+rVV10", "program": "dft", "in_general": "The crystal is relaxed with density functional theory in a plane-wave PAW code, using r²SCAN+rVV10, with spin. That is r²SCAN, a meta-GGA functional, with the nonlocal rVV10 term for dispersion forces. DFT starts from a learned potential's guess (PET-MAD or PET-OMat) where that lies near the starting structure, and from the starting structure too where the guess goes far. A few collinear magnetic orders are tried wherever a moment survives, and the relaxation keeps the starting symmetry unless such an order lowers it. All this is at 0 K, for perfectly ordered crystals, without zero-point energy, spin–orbit coupling or a Hubbard U."}, "values": {"volume_Å3_per_atom": 11.2, "density_g_per_cm3": 7.78, "formation_energy_eV_per_atom": -0.667, "cohesive_energy_eV_per_atom": 7.91, "band_gap_eV": 0.0, "magnetic_order": "none"}, "structure": {"cell": {"a": 4.475}, "sites": [["Nb", "4a", 0, 0, 0], ["C", "4b", 0.5, 0.5, 0.5]], "relaxed_in": "r²SCAN+rVV10", "starting_structure": "a measured one from the Crystallography Open Database", "before_relaxation": {"space_group": "Fm-3m", "cell": {"a": 4.469}, "sites": [["Nb", "4a", 0, 0, 0], ["C", "4b", 0.5, 0.5, 0.5]]}}, "measured": ["Measured at an unlisted temperature: a = 4.469 Å (Wyckoff, Crystal Structures, volume 1, 1963; COD 9008682). The relaxed volume is 0.4% larger."], "notes_on_the_results": {"notes": ["Relaxed NbC: space group Fm-3m, 2 atoms in the primitive cell, 11.20 Å³ per atom, 7.78 g/cm³", "Neighbours: Nb has 6 C at 2.24 Å and 12 Nb at 3.16 Å [NbC₆ octahedron]. C has 6 Nb at 2.24 Å.", "Formation energy: −0.667 eV per atom, from bcc Nb (space group Im-3m) and graphite (space group P6_3/mmc).", "Cohesive energy: 7.91 eV per atom, from free atoms. The elements' own are Nb 6.77, C 7.71. The calculated values leave out spin–orbit coupling.", "Magnetism: no moments. No lower state came from starting with parallel spins.", "Band gap (r²SCAN+rVV10): none, so it is a metal. The density of states at the Fermi level, averaged over about 0.1 eV, is 0.35 per eV per atom."]}, "run_times": {"this_calculation": ["r²SCAN+rVV10 single point, 4 runs (2 atoms): from 1 s (13×13×13 k-mesh, light settings) to 6 s (13×13×13 k-mesh, spin-polarised, light settings) on 4 vCPUs, summing to 19 s.", "r²SCAN+rVV10 relaxation, 2 runs (2 atoms): 17 s (21×21×21 k-mesh, 2 steps) and 23 s (16×16×16 k-mesh, 5 steps) on 4 vCPUs (Intel Xeon).", "r²SCAN+rVV10 single point with band energies (2 atoms, 2,000 k-points, bands at 298 k-points): 7 s on 4 vCPUs (Intel Xeon).", "Together these used 4.4 vCPU-minutes."]}}